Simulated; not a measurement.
{"formula": "LaFeSn", "space_group": "P4/nmm", "property": "magnetocrystalline anisotropy and orbital moments", "method": {"name": "r²SCAN with spin–orbit coupling, in the projected form, by second variation, summed by tetrahedra", "program": "dft", "known_error": "On 20 ferromagnetic metals in our tests, given their measured structures and orders, it had the measured easy direction for 16 and the anisotropy constant within a factor of two for 10, but another order can reverse its sign. r²SCAN has no unique form for spins that can tilt. On 60 random magnets with small cells, in the DFT code but with smearing, older PAW data and coarser k-meshes, the spin–orbit part in its multicollinear form, which we trust less, differed from the projected form's by a median of 21%, and had the other sign for 6. In the projected form, second variation came within 10% of self-consistent runs for 56 of the 58 of those that had both."}, "notes": ["In the calculated order, spins are opposed in half of the Fe–Fe pairs at 3.28 Å and in half at 4.64 Å. The real crystal's pattern can be another.", "The anisotropy is for 0 K, and includes the dipolar energy. We haven't tested the orbital moments against measurements.", "The remaining notes are on the crystal's structure and ground state.", "r²SCAN puts the magnetic metals Cr, Fe and Co too low in energy beside many of their compounds, so one that has been made can seem unstable, most of all where that element is among its competing phases.", "r²SCAN can give a metal moments that are too large, or that the real one lacks, and can choose the wrong order."], "caution": "The crystal's structure or ground state is in some doubt; see the notes after the results.", "structure": {"origin_choice": 2, "cell": {"a": 4.638, "c": 7.113}, "sites": [["La", "2c", 0.25, 0.25, 0.3025], ["Fe", "2a", 0.75, 0.25, 0], ["Sn", "2c", 0.25, 0.25, 0.7928]], "relaxed_in": "r²SCAN", "starting_structure": "a guess, made by putting other elements into a known structure and scaling its cell"}, "values": {"anisotropy_constant_MJ_per_m3": 0.2, "anisotropy_energy_meV_per_magnetic_atom": 0.094, "easy_axis": "a", "hard_axis": "[0 −0.71 1]", "direction_is_clear_of_the_k_point_error": true, "orbital_moments_μB": {"spins along a": {"La": -0.01, "Fe": 0.081}, "spins along [0 1 0.30]": {"La": -0.011, "Fe": 0.078}}}, "ground_state": {"method": "r²SCAN", "program": "dft", "energy_above_hull_meV_per_atom": 232, "magnetic_order": "antiferromagnetic"}, "notes_on_the_results": {"notes": ["Spin–orbit coupling is added to the collinear state by second variation. In r²SCAN the spin moments within atomic spheres are La ±0.12, Fe ±2.82 μB.", "The easiest direction is a. Spins along [0 1 0.30] cost 0.094 meV per magnetic atom more, and along [0 −0.71 1], the hardest, 0.261. The barrier between the first two is K = 0.197 MJ/m³, to within about 0.003 from the k-points and how they are summed. The order has less symmetry than the crystal, and this is for the domain whose spins are reversed by the shortest step along b and kept by that along a.", "In meV per magnetic atom, the energy along [0 1 0.30] less that along a is made of +0.088 from spin–orbit coupling in second variation with smearing, −0.003 from removing the smearing and +0.009 from the dipolar fields between the atoms (without a sample's shape). Half the change in each element's spin–orbit energy is La −0.011, Fe −0.039, Sn +0.139. That splits what two elements cause together equally between them, and would add up to the first part if second order were exact.", "Orbital moments are means over a site's atoms, projected on orthogonalised (Löwdin) atomic orbitals, in second variation, and positive where parallel to the atom's spin.", "The dipolar part is summed over the spin density of the run without spin–orbit coupling. It leaves out each atom's field on itself, taking an atom to be all the points that lie nearest to it. With touching spheres as the atoms, it would be +0.008 meV per magnetic atom, in place of +0.009.", "In its projected form, r²SCAN sees the spin density only along the direction that is being tested, so a tilt of the spins away from that direction has no exchange field.", "The finest k-mesh has 1,024 points. The directions' energies are summed on it by tetrahedra, which have no smearing but converge more slowly with the k-mesh. The density, the spin and orbital moments and the elements' shares have a Gaussian smearing of 0.1 eV. The PAW data and the cutoff, of 561 eV, are the defaults of the DFT code.", "The remaining notes are on the crystal's structure and ground state.", "In its magnetic order, a distortion strains the crystal by up to 1.6% and shifts atoms by up to 0.06 Å, which is averaged out in the structure that is given."]}, "run_times": {"this_property": ["r²SCAN single point (12 atoms, 128 k-points, spin-polarised): 60 s on 8 vCPUs (Intel Xeon).", "NumPy and SciPy, dipolar sum over the spin density: 12 s on 8 vCPUs (Intel Xeon).", "r²SCAN single point with force-theorem magnetic anisotropy, continued from the converged state, 2 runs (12 atoms, 128 k-points, spin-polarised): 2.9 min and 10 min (1,024-point k-mesh for the non-self-consistent bands) on 8 vCPUs (Intel Xeon).", "Together these used 1.9 vCPU-hours."]}}